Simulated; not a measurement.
{"property": "capture of carriers at a defect's level", "host": "silicon", "formula": "Si", "space_group": "Fd-3m", "defect": "Al on a site of Si next to S on a site of Si", "symbol": "Al_Si–S_Si", "level": "(+1/0)", "series": ["Capture at the levels of Al_Si–S_Si in silicon", "Capture at the (+1/0) level of Al_Si in silicon, alone and with a neighbouring defect", "Capture at the (+1/0) level of S_Si in silicon, alone and with a neighbouring defect"], "method": "Every value is calculated by DFT, and not measured, in our plane-wave PAW DFT code. Each is under its method's name: the screened hybrid HSE06; DD-r²SCAN, which is r²SCAN with a share of 1/ε∞ = 0.089 of unscreened exact exchange; the middle-range hybrid HISS; or plain r²SCAN, whose gap is too narrow. The cell has 216 sites, on r²SCAN's lattice, with a shifted 2×2×2 k-mesh and smooth cutoffs centred on 300 eV (HSE06 and HISS) and 330 eV (DD-r²SCAN and r²SCAN). Each charge's start came from a search of many sites, shapes and spins in r²SCAN and HSE06, on an earlier build. HSE06 relaxed those starts. To find two states that a downhill path joins, one charge's structure is then given the other charge and relaxed. Each method relaxed both states at those spins, and followed each along the line through the minima, with closed shells kept unpolarised. Lower electronic states were searched for at both minima's structures, and not at the other points. The points take a looser SCF tolerance than the default, which moved a test's energy by under 0.2 meV. Where the carrier leaves its orbital on the defect, the difference of the two curves is extended as a straight line. Levels have Kumagai and Oba's correction (Phys. Rev. B 89, 195205), and count from that method's own band edges. Cross-sections follow Alkauskas, Yan and Van de Walle (Phys. Rev. B 90, 075202), on each method's anharmonic curves. All take HSE06's electron–phonon coupling with the bands within 26 meV of the edge, uncorrected for the cell's charge, and a point charge's Sommerfeld factor at HSE06's harmonic mean mass. That analysis is by our own code. There is no spin–orbit coupling, dispersion term, vibrational entropy or narrowing of the gap by vibrations.", "lab_check": {"result": "This kind missed most of the marks that were set before it was compared with measurements. Only its levels passed. The figures are HSE06's, mostly for Si, Ge and GaN, and no gate oxide or silicon nitride was checked.", "levels": "Passed in HSE06 and DD-r²SCAN, and missed in the other two. 55 of 57 were found, and missed by 0.13 eV on average (10% of the gap), and by up to 0.67. DD-r²SCAN's missed by 0.13, HISS's by 0.18 and r²SCAN's by 0.28. Differences within a host missed by 0.14 eV, which is 90% of their mean size, though those over 0.2 eV had the right sign in 93% of pairs. The only three in oxides (Ga₂O₃ and ZnO) were all about 0.4 eV too shallow (34 to 71% of their depth). HSE06's gaps of GaN and AlN are 8% too narrow, and the other hybrids' 5 to 16% too wide. Oxides' gaps may be further off.", "relaxation_energies": "Missed. 20 were too large by 0.17 eV on average (53% of the measured mean), as an offset and not a factor, and the other hybrids' were larger still. In GaN about 0.07 eV of that comes from how the measured ones are defined. Changes within a host were good to 28%, and those over 0.1 eV had the right sign in 96% of pairs. Ten phonon energies were 37% too low, largely as they leave out the ions beyond the cell.", "light": "Missed. All 16 energies were too low, by 0.45 eV on average (17%; DD-r²SCAN's missed by 12% and HISS's by 11%) and by up to 1.3 in ZnO, though changes over 0.2 eV within a host all had the right sign. Ten widths in GaN were within 11% on average, but their order was unreliable.", "cross_sections": "Missed badly. 30 of 44 got a value. The 16 that release under three times their relaxation energy were off by a median factor of 10, and by up to 10⁵. The other 14 were off by a median factor of about 6,000, and by up to 10¹⁰ or more, nearly all too low, as were all 7 at attractive centres.", "barriers": "Missed. The cross-sections' own had a value for only 11, which missed by 0.02 eV on average, or as much as their size. Of the 16 classical barriers on the curves, 8 were under 0.1 eV, and the rest were 0.12 to 2.3 eV. So a high barrier or a small cross-section here doesn't show that the real capture is slow."}, "known_error": "A random sample, of 69 levels of 25 defects, was repeated in HSE06 in a cell about twice as large, at one k-point. In gaps over 2 eV the levels moved by 0.3% of the gap on average, the relaxation energies by 1.5% of their mean and the barriers by 5% of theirs. In narrower gaps those were 1.3%, 7% and 27%, the last mostly in a few cases. Cross-sections typically moved under twofold, but at worst by over 10⁵ (in Ge). By the later, fuller set of those repeats, about one in nine distances between the minima, and one in seven Huang–Rhys factors, moved by 10% or more. Searching 26 crossings in all coordinates changed their barriers by about 20% of their mean, and lowered 5 by over 0.1 eV. In a small cell, VASP's HSE06 repeated 172 sums of the two relaxation energies to 0.3% of their mean in the wider gaps, and to 0.5% in the narrower. In one more it ended in another electronic state, and was 55% higher. A barrier that rests on an extended curve is rough. Searching 61 defects again, with three times the random moves, found a lower state at 7 of their 183 stable charges (4%).", "definitions": "Q is the mass-weighted distance along the straight line from the higher charge's minimum (x = 0) to the lower's (x = 1). A charge's relaxation energy is its energy at the other's structure above its own minimum. Its phonon energy is from the cell's curvature along Q about that minimum, and its Huang–Rhys factor counts the phonons in its relaxation. A barrier on the curves is the least classical energy at which the two states meet, with the carrier at its band's edge. Tunnelling or a crossing off the line can make a real activation energy far lower, and a repulsive centre's field adds to it. Marcus's is (released − λ)²/4λ, for the mean relaxation energy λ, where the two are within twofold. A capture is inverted if it releases more than the final charge's relaxation energy. Light's energies are vertical ones, between the level and that band's edge. They're given where they lie in the gap and both charges keep the carrier on the defect, and don't show that it glows. A width is at half height, for a Gaussian. It takes one vibration along the line for all those in the cell, and so is narrower than they would give wherever soft and stiff ones both take part. A cross-section is for direct capture by many phonons alone, into one final structure, and is the coefficient over √(3kT/m), with the density-of-states mass. It leaves out capture through excited or hydrogen-like states, other vibrations, Auger capture and light, so a real one can be far larger. The carrier is taken to be in its band, though many oxides trap holes by themselves. A host's atom between the sites, with an empty site beside it, has sometimes just swung aside by about 1 Å, with its bonds whole. A small v is a vacancy.", "notes_with_values_in_HSE06_unless_they_name_another_method": ["Some of these results are doubtful; see the notes after them."], "band_gap_eV": {"HSE06": 1.14, "DD-r²SCAN": 1.15, "HISS": 1.42, "r²SCAN": 0.77}, "level_above_valence_band_eV": {"HSE06": 0.91, "DD-r²SCAN": 0.81, "HISS": 1.1, "r²SCAN": 0.59}, "distance_between_the_minima_u½Å": {"HSE06": 2.13, "DD-r²SCAN": 2.24, "HISS": 2.63, "r²SCAN": 1.72}, "longest_move_of_an_atom_Å": {"HSE06": 0.23, "DD-r²SCAN": 0.24, "HISS": 0.28, "r²SCAN": 0.19}, "states": [{"charge": 1, "net_spin_μB": 0, "structure_in_HSE06": "One S lies on a 4-fold site of Si, with 3 Si at 2.38 Å and 1 Al at 2.50 Å. One Al lies on a 4-fold site of Si, with 3 Si at 2.41 Å and 1 S at 2.50 Å. Those two atoms are 2.50 Å apart.", "relaxation_energy_eV": {"HSE06": 0.27, "DD-r²SCAN": 0.29, "HISS": 0.4, "r²SCAN": 0.18}, "phonon_energy_meV": {"HSE06": 29, "DD-r²SCAN": 28, "HISS": 31, "r²SCAN": 27}, "Huang_Rhys_factor": {"HSE06": 9.5, "DD-r²SCAN": 10.0, "HISS": 13.0, "r²SCAN": 6.6}}, {"charge": 0, "net_spin_μB": 1, "structure_in_HSE06": "One S lies on a 4-fold site of Si, with 3 Si at 2.29 to 2.79 Å and 1 Al at 2.42 Å. One Al lies on a 4-fold site of Si, with 3 Si at 2.41 to 2.42 Å and 1 S at 2.42 Å. Those two atoms are 2.42 Å apart.", "relaxation_energy_eV": {"HSE06": 0.05, "DD-r²SCAN": 0.08, "HISS": 0.15, "r²SCAN": 0.03}, "phonon_energy_meV": {"HSE06": 17, "DD-r²SCAN": 18, "HISS": 21, "r²SCAN": 14}, "Huang_Rhys_factor": {"HSE06": 3.2, "DD-r²SCAN": 4.5, "HISS": 7.1, "r²SCAN": 2.4}}], "electron_capture": {"reaction": "Al_Si–S_Si(+1) + e⁻ → Al_Si–S_Si(0)", "centre": "attractive", "energy_released_eV": {"HSE06": 0.23, "DD-r²SCAN": 0.33, "HISS": 0.31, "r²SCAN": 0.18}, "barrier_on_the_curves_eV": {"HSE06": "not found, as the level stops moving", "DD-r²SCAN": "not found, as the level stops moving", "HISS": "not found, as the level stops moving", "r²SCAN": "not found, as the level stops moving"}, "emitted_light_eV": {"HSE06": 0.17, "DD-r²SCAN": 0.25, "HISS": 0.17, "r²SCAN": 0.15}, "its_width_at_0_K_eV": {"HSE06": 0.03, "DD-r²SCAN": 0.03, "r²SCAN": 0.04}, "absorbed_light_that_frees_the_carrier_eV": {"HSE06": 0.5, "DD-r²SCAN": 0.62, "HISS": 0.71, "r²SCAN": 0.36}, "no_cross_section": "The curves give none."}, "hole_capture": {"reaction": "Al_Si–S_Si(0) + h⁺ → Al_Si–S_Si(+1)", "centre": "neutral", "energy_released_eV": {"HSE06": 0.91, "DD-r²SCAN": 0.81, "HISS": 1.1, "r²SCAN": 0.59}, "barrier_on_the_curves_eV": {"HSE06": "not found, as the level stops moving", "DD-r²SCAN": "not found, as the level stops moving", "HISS": "not found, as the level stops moving", "r²SCAN": 0.4}, "emitted_light_eV": {"HSE06": 0.64, "DD-r²SCAN": 0.52, "HISS": 0.71, "r²SCAN": 0.41}, "its_width_at_0_K_eV": {"HSE06": 0.17, "DD-r²SCAN": 0.16, "HISS": 0.17, "r²SCAN": 0.16}, "absorbed_light_that_frees_the_carrier_eV": {"HSE06": 0.96, "DD-r²SCAN": 0.89, "HISS": 1.25, "r²SCAN": 0.62}, "direct_multiphonon_cross_section_at_300_K_cm²": {"r²SCAN": 3.2e-19}, "in_HSE06": {"coupling_eV_per_u½Å": 0.0068, "coupling_taken_at": "Al_Si–S_Si(+1)", "Sommerfeld_factor_at_300_K": 1.0}}, "agreement_between_methods": {"the_level_lies": {"in the gap's upper half": "HSE06, DD-r²SCAN, HISS and r²SCAN"}, "the_electron's_capture_is": {"inverted": "HSE06, DD-r²SCAN, HISS and r²SCAN"}, "the_hole's_capture_is": {"inverted": "HSE06, DD-r²SCAN, HISS and r²SCAN"}, "range_of_λ_among_the_hybrids_as_percent_of_its_mean": 53}, "atoms_in_HSE06": {"orbital_that_takes_the_carrier": "By Löwdin's projections at x = 0.5 and one k-point, which can make like atoms differ, it has 28% on Si3 (mostly p), 10% on S1 (mostly s), 8% on Si2 (mostly p) and 8% on Si1 (mostly p), and 15% on the half of the atoms that is furthest from the defect.", "bonds_and_near_distances_that_change_most_Å_from_+1_to_0": ["Si3–S1 2.379 → 2.794", "Si2–S1 2.379 → 2.290", "Si1–S1 2.379 → 2.290", "S1–Al1 2.504 → 2.423", "Si3–Si7 2.370 → 2.317", "Si3–Si8 2.370 → 2.317"], "columns": "atom | place at x = 0, in Å from the defect's middle | move to x = 1, in Å | moments at x = 0 and 1, in μB", "nearest_atoms": ["S1 | 0.72 -0.72 -0.72 | -0.09 0.09 -0.14 | 0.00 0.09", "Al1 | -0.72 0.72 0.72 | 0.02 -0.02 -0.07 | 0.00 0.01", "Si1 | 2.06 0.72 -2.06 | -0.07 0.01 -0.04 | 0.00 0.03", "Si2 | -0.72 -2.06 -2.06 | -0.01 0.07 -0.04 | 0.00 0.03", "Si3 | 2.06 -2.06 0.73 | 0.12 -0.12 0.17 | 0.00 0.34", "Si4 | 0.72 2.09 2.09 | -0.01 -0.03 -0.02 | 0.00 0.00", "Si5 | -2.09 -0.72 2.09 | 0.03 0.01 -0.02 | 0.00 0.00", "Si6 | -2.09 2.09 -0.72 | -0.01 0.01 0.00 | 0.00 0.00", "Si7 | 0.61 -3.37 2.07 | 0.03 -0.04 0.05 | 0.00 0.04", "Si8 | 3.37 -0.61 2.07 | 0.04 -0.03 0.05 | 0.00 0.04"]}, "curves_in_HSE06": {"columns": "x | Q in u½Å | the cell's energy in eV above its own minimum, of Al_Si–S_Si(+1) | of Al_Si–S_Si(0). Brackets mark a point that the curve leaves out, as one charge's electrons are changing their state there or before it, and a dash one that wasn't obtained.", "points": ["-1.47 | -3.12 | 2.686 | 2.705", "-1.20 | -2.56 | 1.474 | 1.515", "-0.90 | -1.91 | 0.656 | 0.717", "-0.62 | -1.33 | 0.259 | 0.331", "0.00 | 0.00 | 0.000 | 0.054", "0.25 | 0.53 | 0.025 | 0.036", "0.50 | 1.07 | 0.086 | 0.023", "0.75 | 1.60 | 0.171 | 0.007", "1.00 | 2.13 | 0.273 | 0.000", "2.13 | 4.54 | 0.888 | 0.252", "2.72 | 5.79 | 1.332 | 0.608", "3.56 | 7.58 | 2.199 | 1.398", "4.46 | 9.51 | (3.470) | 2.598"]}, "host_crystal": {"primitive_cell_Å": ["0.0000 2.7221 -2.7221", "-2.7221 -2.7221 0.0000", "0.0000 2.7221 2.7221"], "supercell_matrix": [[-3, -6, -3], [-3, 0, 3], [-3, 0, -3]], "nearest_image_Å": 16.3, "means_over_directions_in_HSE06": {"optical_permittivity": 11.22, "static_permittivity": 11.2}, "masses_of_one_band_and_valley_in_HSE06": {"electron": {"density_of_states": 0.32, "harmonic_mean": 0.26}, "hole": {"density_of_states": 0.57, "harmonic_mean": 0.22}}}, "notes_on_the_results": {"notes_with_values_in_HSE06_unless_they_name_another_method": ["In HSE06, DD-r²SCAN, HISS and r²SCAN the level stops moving along the line before it reaches the conduction band. An excited state, which an extended curve may follow, or other motions could still take it there, so this doesn't show that electrons are captured slowly.", "In HSE06, DD-r²SCAN and HISS the level stops moving along the line before it reaches the valence band. An excited state, which an extended curve may follow, or other motions could still take it there, so this doesn't show that holes are captured slowly.", "In HSE06, DD-r²SCAN and HISS the carrier moves to other atoms on the way to the conduction band, and the curves follow it. Its first orbital might still reach the band."]}, "run_times": ["HSE06 relaxation and search for lower electronic states in our DFT code, 3 runs (216 atoms): 30 to 46 s each on one H100.", "HSE06 in our DFT code: both charges' relaxations, the points of both curves, and the searches for lower electronic states (216 atoms): 296 s on one H100.", "HSE06 relaxation of the perfect supercell, and band edges in the primitive cell, in our DFT code (216 atoms): 23 s on one H200.", "HSE06 electron–phonon couplings with the band edges in our DFT code (216 atoms): 233 s on one H100.", "DD-r²SCAN in our DFT code: both charges' relaxations, the points of both curves, and the searches for lower electronic states (216 atoms): 427 s on one H100.", "DD-r²SCAN relaxation of the perfect supercell, and band edges in the primitive cell, in our DFT code (216 atoms): 18 s on one H200.", "HISS in our DFT code: both charges' relaxations, the points of both curves, and the searches for lower electronic states (216 atoms): 337 s on one H100.", "HISS relaxation of the perfect supercell, and band edges in the primitive cell, in our DFT code (216 atoms): 29 s on one H100.", "r²SCAN in our DFT code: both charges' relaxations, the points of both curves, and the searches for lower electronic states (216 atoms): 2,462 s on 32 vCPUs (AMD EPYC 9755).", "r²SCAN relaxation of the perfect supercell, and band edges in the primitive cell, in our DFT code (216 atoms): 31 s on 32 vCPUs (AMD EPYC)."]}